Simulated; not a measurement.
{"formula": "La4N2Se3", "space_group": "C2/c", "property": "point defect", "of": {"defect": "La vacancy", "site": ["La", "8f", 0.1647, 0.422, 0.5741]}, "method": {"name": "r²SCAN+rVV10 supercell at one k-point, searched from several starting structures in PBEsol, corrected for its size, and set against HSE06's band edges", "program": "VASP 6.6.1, with our DFT code for the band edges and the permittivity, and pydefect 0.10.1 for the correction"}, "notes": ["Charges from +3 to −3 were calculated, in a supercell of 54 atoms whose images lie 10.3 Å apart. There, at one mean-value k-point, away from Γ, VASP relaxed 59 defect structures with PBEsol, and then, with r²SCAN+rVV10, the best at each charge that the defect held. A relaxation stops, often at its first step in the second functional, once it is predicted to gain under 4 meV more in the first or 8 meV in the second, and that gain is counted. One that runs out of steps may have up to 50 meV left. The size correction (after Kumagai and Oba) uses a static permittivity of 15 to 23 by axis. Of two sites it is on the one that is lowest at a charge of −3, by 0.60 eV in PBEsol. Its other charges were started only there, and on another site its levels may differ.", "N₂ is taken as no richer than at 1000 K and 1 bar, and all else is at 0 K.", "The remaining notes are on the crystal's structure and ground state.", "The gap in r²SCAN+rVV10 is typically 20 to 30% too narrow, by our tests."], "caution": "Some of these results are doubtful; see the notes after them.", "values": {"host_band_gap_eV": 2.39, "stable_charges": null, "transition_levels": [{"charges": "+3/+2", "above_valence_band_eV": 0.94, "below_conduction_band_eV": 1.45}, {"charges": "+2/+1", "above_valence_band_eV": null, "below_conduction_band_eV": null}, {"charges": "+1/-3", "above_valence_band_eV": null, "below_conduction_band_eV": null}], "formation_energy_with_fermi_level_at_valence_band_top_eV": {"+3": 0.49, "+2": 1.43, "+1": null, "-1": 6.43, "-2": 7.59, "-3": 8.54}, "formation_energy_with_fermi_level_in_mid_gap_eV": null, "growth_for_these_energies": {"favours_the_defect": "most", "chemical_potentials_from_elements_at_0_K_eV": {"La": -2.71}, "in_equilibrium_with": ["N₂ gas at 1000 K and 1 bar", "solid La₃NSe₃ (structure by analogy)"]}, "opposite_growth": {"chemical_potentials_from_elements_at_0_K_eV": {"La": -0.64}, "in_equilibrium_with": ["solid LaSe from the Materials Project", "solid La₃N₂Se from OQMD"], "adds_to_formation_energy_eV": 2.07}, "unpaired_electrons": {"+3": 0, "+2": 1, "+1": 0, "-3": 0}}, "structure": {"cell": {"a": 13.347, "b": 10.342, "c": 6.57, "beta": 89.96}, "sites": [["La", "8f", 0.1255, 0.1816, 0.0295], ["La", "8f", 0.1647, 0.422, 0.5741], ["N", "8f", 0.2058, 0.3745, 0.9164], ["Se", "4e", 0, 0.4031, 0.25], ["Se", "8f", 0.1162, 0.1308, 0.5356]], "relaxed_in": "r²SCAN+rVV10", "starting_structure": "a calculated one from the Materials Project"}, "ground_state": {"method": "r²SCAN+rVV10", "program": "our DFT code", "energy_above_hull_meV_per_atom": 0, "magnetic_order": "none"}, "notes_on_the_results": {"notes": ["Aligned by the mean electrostatic potential, HSE06's valence-band top lies 0.33 eV below r²SCAN+rVV10's, and its conduction-band bottom 0.18 eV above r²SCAN+rVV10's, whose gap is 1.88 eV with the supercell's settings. Unless it is said below, a deep level stays put while those edges move, so its depth changes by that edge's shift.", "At a charge of −3, its 2 nearest N (at first 2.37 to 2.41 Å away) move about 0.4 Å outwards. At a charge of +2, with one unpaired electron and 70% of the atoms' spin on two N, one N atom nearby moves 2.8 Å, into the empty site, and then has 1 N at 1.18 Å. At a charge of +3, one N atom nearby moves 1.7 Å towards the site, and then has 1 N at 1.11 Å, while one other N atom moves 1.6 Å towards the site.", "At a charge of +1 it or the atoms near it can rearrange, but the best such structure that was found misses being stable by 0.63 eV where it comes nearest: one N atom nearby moves 1.9 Å, and then has 1 N at 1.23 Å, while one other N atom moves 1.6 Å.", "The following capture's numbers are only for information, and aren't settled, since its level may in truth be shallow. At a charge of −2 the defect can capture an electron from the conduction-band bottom, which frees 1.44 eV. The atoms then move, by 1.6 amu^½ Å in mass-weighted distance, and give 0.27 eV to phonons, so the emission peaks at 1.17 eV. Of that relaxation, 0.13 eV is the correction for the cell's size, mostly for the ions' polarisation beyond it. The motion and its forces are only those within the cell. By the forces that set off that motion, the phonons' mean energy is 35 meV, and so the Huang–Rhys factor is 7.6. That makes the band 0.23 eV wide at half its height in the cold, and 0.30 eV at 300 K. The two states' parabolas cross 1.3 eV up, which is the classical barrier to capture without light. Any error in HSE06's gap passes into these energies. This capture is at the level (−2/−3), 0.95 eV above the valence-band top and 1.44 eV below the conduction-band bottom. That isn't among the levels above, since the state at a charge of −2 misses being stable by 0.47 eV where it comes nearest. In that state, with one unpaired electron and 67% of the atoms' spin on four N and one Se, its 2 nearest N (at first 2.37 to 2.41 Å away) move about 0.45 Å outwards.", "At a charge of −1 or above, the vacancy's holes can bond the anions around it in many ways. So further starting structures brought those anions together, or moved one towards the empty site. The most promising new structures, if any, were also relaxed in r²SCAN+rVV10, and count where it finds them clearly lower. A still lower one isn't ruled out. Much of the conduction-band bottom lies on La, whose 4f levels r²SCAN+rVV10 misplaces, so the defect's levels are less sure than usual.", "The closed shell at a charge of +1 came out unstable beside a stable open one, from whose structure it wasn't started. So a lower form or spin of it may have been missed, and its energy and levels aren't settled. That charge may be the lowest in mid-gap, so the energy there isn't settled.", "These numbers aren't settled, and are only for information. The charges that came out stable are +3, +2 and −3. With the Fermi level at the valence-band top, the formation energy came out at 3.48 eV at a charge of +1. Counted from the valence-band top, the runs put the level (+2/−3) at 1.42 eV. In mid-gap the formation energy came out at 3.82 eV.", "With the Fermi level at the valence-band top, the formation energy is 5.38 eV at a charge of 0. By these runs that charge is never stable.", "The size correction reaches 1.7 eV, so the energy at a charge of −3 is less sure. Only the nearest neighbours are listed, so longer bonds may be left out.", "Another form of this crystal is 2 meV per atom lower, so this one may be unstable to a distortion that this supercell can't hold."], "on_the_method": {"known_error": "This sort of defect wasn't checked systematically, but donors' levels deeper than 0.1 eV were 0.4 eV from measured ones on average, and anion vacancies' 0.6 eV; formation energies were 0.5 eV off for Schottky and Frenkel pairs, nearly all in halides, and a like calculation of neutral oxygen vacancies was 0.8 eV off."}}, "run_times": {"this_property": ["Our DFT code, r²SCAN single point (18 atoms, 24 k-points): 17 s on 4 vCPUs (AMD EPYC).", "Our DFT code, r²SCAN single point (18 atoms, 90 k-points): 15 s on 16 vCPUs (AMD EPYC).", "Our DFT code, r²SCAN single point with band energies, 3 runs (18 atoms, 24 k-points): from 12 s (bands at 63 k-points) to 19 s (bands at 66 k-points) on 16 vCPUs, summing to 46 s.", "Our DFT code, r²SCAN single point with band energies (18 atoms, 24 k-points, bands at 15 k-points): 21 s on 4 vCPUs (AMD EPYC).", "Our DFT code, HSE06 single point with band energies (18 atoms, 36 k-points, bands at 5 k-points): 4.5 min on 32 vCPUs (AMD EPYC).", "Our DFT code, r²SCAN single point with band energies (18 atoms, 50 k-points, bands at 4 k-points): 31 s on 4 vCPUs (AMD EPYC).", "Our DFT code, r²SCAN DFPT Γ-point phonons, permittivity and Born charges with their ground state (18 atoms, 32 k-points, further k-points of its own for the field's response): 83 s on 16 vCPUs (AMD EPYC).", "pydefect, finite-size charge corrections, 64 runs: 2 to 3 s each on 4 vCPUs, summing to 2.4 min.", "Its runs, timed or not, include those on the perfect crystal, and any on an element, but not those behind its hull of competing phases."]}}